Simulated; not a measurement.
{"formula": "CuAl", "space_group": "C2/m", "property": "pair of antisites", "of": {"defect": "Al and Cu on each other's sites", "charge": 0}, "method": {"name": "r²SCAN supercell, relaxed in a fixed cell", "program": "dft", "known_error": "It wasn't checked against measurement; in seven tests a larger cell changed it by up to 0.34 eV, and may change it by more where the two atoms aren't neighbours or leave their sites."}, "notes": ["Two nearby atoms of unlike elements, from among Al and Cu, were exchanged in a supercell of 80 atoms that repeats every 10.6 Å, and all atoms were relaxed in the fixed cell.", "An element's sites are numbered in the order in which the structure lists them."], "structure": {"cell": {"a": 11.989, "b": 4.064, "c": 6.859, "beta": 124.98}, "sites": [["Cu", "2a", 0, 0, 0], ["Cu", "4i", 0.1087, 0, 0.4454], ["Cu", "4i", 0.2579, 0, 0.2754], ["Al", "2d", 0, 0.5, 0.5], ["Al", "4i", 0.1558, 0, 0.85], ["Al", "4i", 0.3773, 0, 0.7591]], "relaxed_in": "r²SCAN", "starting_structure": "a measured one from the Crystallography Open Database"}, "values": {"energy_to_exchange_two_nearby_atoms_eV": 0.7}, "ground_state": {"method": "r²SCAN", "program": "dft", "energy_above_hull_meV_per_atom": 0, "magnetic_order": "none"}, "notes_on_the_results": {"notes": ["The cheapest pair is Al1–Cu3 (2.38 Å), whose exchange takes 0.70 eV.", "The mean distance to the atoms that were nearest to each site goes from 2.50 to 2.50 Å with Cu on Al1's site (5 Cu and 1 Al, which end at 2.38 to 2.57 Å) and from 2.55 to 2.59 Å with Al on Cu3's site (5 Cu and 5 Al, which end at 2.38 to 2.74 Å).", "A learned potential (PET-OMat) gave DFT its first guesses, and found no other low minimum by pushing the atoms around this pair, leaving aside any in which it goes back. Also relaxed: Al1–Cu2 (2.55 Å), 0.07 eV higher; Al1–Cu1 (3.99 Å), 0.14 eV higher; Al2–Cu1 (2.60 Å), 0.22 eV higher; Al3–Cu1 (2.50 Å), 0.35 eV higher; Al2–Cu2 (2.49 Å), 0.38 eV higher; Al2–Cu3 (2.43 Å), 0.42 eV higher; Al2–Cu2 (2.61 Å), 0.43 eV higher; Al3–Cu2 (2.53 Å), 0.46 eV higher; Al3–Cu2 (2.66 Å), 0.47 eV higher; Al3–Cu3 (2.52 Å), 0.51 eV higher; Al2–Cu3 (2.64 Å), 0.62 eV higher; Al3–Cu3 (2.76 Å), 0.70 eV higher."]}, "run_times": {"this_property": ["The learned potential PET-OMat, relaxations of a supercell with an antisite pair (80 atoms, 13 defect positions): 34 s on 16 vCPUs (Intel Xeon).", "r²SCAN relaxation in a fixed cell, 14 runs (80 atoms, 16 k-points): from 3.3 min (3 steps) to 9.3 min (4 steps) on 16 vCPUs (AMD EPYC), summing to 76 min.", "r²SCAN single point, 30 runs: from 27 s (10 atoms, 1,176 k-points) to 74 min (80 atoms, 147 k-points) on 16 vCPUs (AMD EPYC), summing to 5.1 h.", "r²SCAN single point (10 atoms, 128 k-points): 15 s on 4 vCPUs (AMD EPYC).", "Together these used 102 vCPU-hours.", "Its runs, timed or not, include those on the perfect crystal."]}}